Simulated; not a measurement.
{"formula": "K2Te2", "space_group": "P-62m", "property": "large polarons", "method": {"name": "r²SCAN+rVV10, by Fröhlich's model and Feynman's solution of it, from the band masses, the Born charges and the vibrations at Γ, with the response to a field in r²SCAN", "program": "dft", "known_error": "In our tests on six simple semiconductors and halides, the electrons' coupling lay within 20% of the value that follows from measurements in five (listed by Devreese, arXiv:cond-mat/0004497) and was half of it in CuCl (whose measured phonon we took from memory), and holes, edges of d or f bands and compounds of Pb, Bi or Po weren't tested."}, "notes": ["Spin–orbit coupling is left out. Where an edge is made of the levels of Te, other than s levels, it can change that carrier's mass severalfold, and the other values change with the mass.", "Masses are in electron masses, at the polar phonons' energy from each band edge, and α is the Fröhlich coupling. The model leaves out short-range forces, which can trap a carrier whatever its α.", "The remaining notes are on the crystal's structure and ground state.", "A real form can lie above another if it is made at high pressure or temperature. DFT can also misrank two forms, as r²SCAN puts rutile above anatase, and hcp Co above bcc.", "With spin–orbit coupling a gap in r²SCAN+rVV10 is usually too narrow, so it needn't be nearer the real one than the gap without."], "caution": "Some of these results are doubtful; see the notes after them.", "values": {"electron_frohlich_coupling": 1.8, "electron_polaron_binding_meV": 32, "electron_polaron_mass_m_e": 0.45, "hole_frohlich_coupling": 2.44, "hole_polaron_binding_meV": 42, "hole_polaron_mass_m_e": 1.8, "mean_longitudinal_polar_phonon_meV": 16}, "structure": {"cell": {"a": 9.464, "c": 6.473}, "sites": [["K", "3f", 0.3198, 0, 0], ["K", "3g", 0.6536, 0, 0.5], ["Te", "2e", 0, 0, 0.284], ["Te", "4h", "1/3", "2/3", 0.2172]], "relaxed_in": "r²SCAN+rVV10", "starting_structure": "a calculated one from the Materials Project"}, "ground_state": {"method": "r²SCAN+rVV10", "program": "dft", "energy_above_hull_meV_per_atom": 22, "magnetic_order": "none"}, "notes_on_the_results": {"notes": ["ε∞ is 4.37 and ε₀ is 6.25, and 1/ε∞ − 1/ε₀, as a mean over directions, is 0.0753. The longitudinal polar modes that screen most lie between 12 and 19 meV.", "Electrons, at A: the conductivity mass is 0.24, and α uses ⟨√m⟩² = 0.54. Summed over the polar modes, α is 1.80, and with a mean phonon of 17 meV the length √(ħ/2mω) is 20.2 Å. The polaron is bound by 31.9 meV, and its mass is 0.45. With the band's anisotropy, the coupling is taken to add to the polaron's mass as α = 3.01 would in a round band. By direction and band, the masses run from about 0.084 to 3.1 or more, so one mass stands for them only roughly.", "Holes, at Γ: the conductivity mass is 1.1, and α uses ⟨√m⟩² = 1.2, over 2 bands. Summed over the polar modes, α is 2.44, and with a mean phonon of 17 meV the length √(ħ/2mω) is 14.0 Å. The polaron is bound by 42.2 meV, and its mass is 1.8. The bands' mixing, which is left out, would make the polaron heavier. By direction and band, the masses run from about 0.60 to 2.4 or more, so one mass stands for them only roughly.", "With so narrow a calculated gap, ε∞ and a light band's mass can be far off, and the polarons' values with them.", "The remaining notes are on the crystal's structure and ground state.", "The crystal lies 22 meV per atom above another structure of this formula, one built by analogy with a form of RbTe, in space group Pbam.", "In r²SCAN+rVV10, a gap as narrow as this crystal's is often half the real one, or less."]}, "run_times": {"this_property": ["r²SCAN+rVV10 finite-difference Γ-point phonons with their ground state (12 atoms, 80 k-points): 82 s on 16 vCPUs (Intel Xeon).", "r²SCAN DFPT permittivity and Born charges with their ground state (12 atoms, 80 k-points, 324-point k-mesh for the density and further k-points of its own for the field's response): 4.2 min on 16 vCPUs (Intel Xeon).", "r²SCAN+rVV10 single point with band energies, 2 runs (12 atoms, 80 k-points, bands at 42 k-points): 16 to 17 s each on 16 vCPUs (Intel Xeon).", "Together these used 97 vCPU-minutes."]}}